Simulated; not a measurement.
{"formula": "Ba3MnSb2O9", "space_group": "C2/c", "property": "effective masses", "method": {"name": "r²SCAN+U without spin–orbit coupling or phonons, as the bare bands' conductivity masses, averaged over each edge's carriers at 300 K", "program": "The DFT code and BoltzTraP2 26.3.1", "known_error": "We have no test on magnets, whose masses depend strongly on the functional and the U."}, "notes": ["A carrier's mass is the harmonic mean over directions.", "The distance to the next band is the least at one k-point, among the states within 0.1 eV of the edge.", "The moments are held in their order, which a real crystal may have lost at 300 K. Another order, even of nearly the same energy, can halve or double a heavy mass.", "Values are capped at 50 mₑ. A heavier mass is only rough, and the interpolation's noise can make it far too light.", "These masses can depend strongly on the U, and with the same U two codes differed by a quarter in one of our tests. Real carriers in such a crystal may hop as small polarons, which are left out.", "The remaining notes are on the crystal's structure and ground state.", "In our tests on oxides of divalent Mn or Ni, the gap in r²SCAN with a U was mostly too narrow, by up to 1.8 eV.", "r²SCAN+U can choose the wrong magnetic order, or give one to a crystal that really has none."], "caution": "The crystal's structure or ground state is in some doubt; see the notes after the results.", "values": {"electron_mass_mₑ": 0.41, "electron_masses_by_direction_mₑ": {"at 12° from c": 0.37, "along b": 0.42, "at 12° from the normal to the bc plane": 0.43}, "electron_density_of_states_mass_mₑ": 0.4, "effective_density_of_conduction_states_at_300_K_per_cm3": 6.3e+18, "distance_to_the_next_conduction_band_of_its_spin_eV": 0.73, "hole_mass_mₑ": 1.9, "hole_masses_by_direction_mₑ": {"along a": 0.63, "along c": "over 50", "along b": "over 50"}, "hole_density_of_states_mass_mₑ": 5.9, "effective_density_of_valence_states_at_300_K_per_cm3": 3.6e+20, "distance_to_the_next_valence_band_of_its_spin_eV": 0.0}, "structure": {"cell": {"a": 5.917, "b": 10.242, "c": 14.63, "beta": 90.76}, "sites": [["Ba", "4e", 0, 0.0014, 0.25], ["Ba", "8f", 0.0052, 0.333, 0.5889], ["Mn", "4a", 0, 0, 0], ["Sb", "8f", 0.0087, 0.3337, 0.1526], ["O", "4e", 0, 0.4813, 0.25], ["O", "8f", 0.0188, 0.171, 0.0858], ["O", "8f", 0.2245, 0.4144, 0.4219], ["O", "8f", 0.2209, 0.2602, 0.2555], ["O", "8f", 0.2382, 0.0855, 0.9076]], "relaxed_in": "r²SCAN+U (U = 1.7 eV on Mn)", "starting_structure": "a calculated one from the Materials Project"}, "ground_state": {"method": "r²SCAN+U", "program": "dft", "energy_above_hull_meV_per_atom": 0, "magnetic_order": "antiferromagnetic"}, "notes_on_the_results": {"notes": ["Holes: 0.63 mₑ along a, 300 along c and 600 along b, with a harmonic mean of 1.88. Their density-of-states mass, with all bands and valleys, is 5.95 mₑ. At the edge's own wavevector, the next band of its spin lies 0.01 eV lower. Among the states within 0.1 eV of the edge, that vertical distance falls to zero.", "The magnetic cell is twice as large as the crystal's primitive cell. That folds the bands, so the next band can be the same one, brought from another wavevector.", "The remaining notes are on the crystal's structure and ground state.", "A non-collinear magnetic order, of which none was calculated, is likely to be lower."]}, "run_times": {"this_property": ["r²SCAN+U single point with band energies, 9 runs (60 atoms, 48 k-points, spin-polarised): from 90 s (bands at 22 k-points) to 4.7 min (bands at 160 k-points) on 16 vCPUs (AMD EPYC), summing to 34 min.", "BoltzTraP2, band interpolation and Boltzmann transport (60 atoms, 12 bands, 475 irreducible k-points): 8 s on 4 vCPUs (AMD EPYC).", "Together these used 9.0 vCPU-hours."]}}